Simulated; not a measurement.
{"formula": "Sr2AgCl6", "space_group": "P2_1/c", "property": "relaxed structure and formation energy", "method": {"name": "r²SCAN+rVV10", "program": "dft"}, "notes": ["A learned potential took the relaxation's first steps, and DFT finished it. No distortion of lower symmetry was looked for, except any that an order of spins or orbitals brings, so the crystal may be unstable against one.", "The hull is built from a list of measured and predicted phases of these elements, in the same method. Most of those were relaxed by a learned potential and then loosely by DFT, which in a few left the potential's cell as it was.", "In our tests the cohesive energies of 22 transition metals missed by 0.4 eV per atom on average, and a compound carries its elements' errors in proportion.", "A label such as Cl1 counts that element's sites, in the structure's order.", "The formation energy is relative to fcc Ag, fcc Sr (ferromagnetic in r²SCAN+rVV10, unlike the real metal; the moments lower that metal by about 8 meV per Sr atom) and Cl₂ molecules.", "Our list of phases has no other structure of this formula, so none was compared.", "Without a U, the gap in r²SCAN+rVV10 of a compound with moments on an open d shell can be several times too narrow.", "r²SCAN+rVV10 can choose the wrong magnetic order, or give one to a crystal that really has none."], "caution": "Some of these results are doubtful; see the notes after them.", "structure": {"cell": {"a": 6.32, "b": 7.904, "c": 11.027, "beta": 124.39}, "sites": [["Ag", "2a", 0, 0, 0], ["Sr", "4e", 0.2894, 0.1192, 0.7402], ["Cl", "4e", 0.1404, 0.0284, 0.2556], ["Cl", "4e", 0.224, 0.6737, 0.0586], ["Cl", "4e", 0.3884, 0.161, 0.0538]], "relaxed_in": "r²SCAN+rVV10", "before_relaxation": {"source": "a calculated one from the Alexandria database", "space_group": "P2_1/c", "cell": {"a": 6.587, "b": 8.005, "c": 11.312, "beta": 125.22}, "sites": [["Ag", "2a", 0, 0, 0], ["Sr", "4e", 0.2805, 0.1192, 0.7383], ["Cl", "4e", 0.126, 0.0349, 0.2515], ["Cl", "4e", 0.2313, 0.67, 0.0609], ["Cl", "4e", 0.3809, 0.1554, 0.0568]]}}, "values": {"formation_energy_eV_per_atom": -2.132, "energy_above_hull_meV_per_atom": 14, "cohesive_energy_eV_per_atom": 3.79, "band_gap_eV": 0.54, "gap_is_direct": false, "least_direct_gap_eV": 0.74, "density_g_per_cm3": 3.62, "volume_Å3_per_atom": 25.26, "magnetic_order": "ferromagnetic", "kind_of_order_is_decided_in_this_method": false, "net_moment_μB_per_formula_unit": 1.0, "dimensions_of_bonding": 3, "is_polar": false, "nearest_neighbours_Å": {"Ag–Cl": 2.44, "Sr–Cl": 2.93}, "neighbours": {"Ag": "6 Cl (2 at 2.44, 2 at 2.52 and 2 at 2.84 Å) [AgCl₆ octahedron, uneven bonds, angles 84 to 96°]", "Sr": "9 Cl (8 at 2.93 to 3.16 and 1 at 3.76 Å) and 2 Ag at 3.73 and 3.84 Å", "Cl1": "1 Ag at 2.44 Å and 3 Sr (2 at 2.98 and 1 at 3.76 Å)", "Cl2": "1 Ag at 2.84 Å and 3 Sr (1 at 2.93, 1 at 3.06 and 1 at 3.08 Å)", "Cl3": "1 Ag at 2.52 Å and 3 Sr (1 at 3.00, 1 at 3.01 and 1 at 3.16 Å)"}, "lowest_mixture_of_other_formulas": [{"formula": "SrCl2", "space_group": "Pnma", "share_of_atoms": 0.667, "formation_energy_eV_per_atom": -2.932, "structure_is_by_analogy": true}, {"formula": "Ag3Cl5", "space_group": "C2/m", "share_of_atoms": 0.296, "formation_energy_eV_per_atom": -0.621, "structure_is_by_analogy": true}, {"formula": "Cl2", "space_group": "Cmce", "share_of_atoms": 0.037, "formation_energy_eV_per_atom": -0.207, "structure_is_from": "the Materials Project"}], "energy_above_that_mixture_meV_per_atom": 14}, "notes_on_the_results": {"notes": ["The lowest orders that were compared lie within 1 meV per magnetic atom of each other, so in this method the crystal would order only below about 10 K, if at all, unless other pairs of spins couple more strongly.", "Through its 6 Cl, Ag shares faces with 4 Sr, edges with 2 Sr, and corners with 2 Sr. Through its 9 Cl, Sr shares faces with 2 Ag and 2 Sr, edges with 1 Ag and 2 Sr, and corners with 1 Ag and 8 Sr.", "The SrCl₂ in the mixture lies 9 meV per atom below a measured form, which is in space group Fm-3m (COD 1541509).", "The relaxed crystal is itself among the listed phases, one from Alexandria.", "The magnetic order is undecided, since the lowest states are too close to rank with confidence.", "The gap depends on the order: in r²SCAN+rVV10 and on the same k-points, another state, with opposed spins and no net moment, has a gap that is 0.07 eV wider.", "The band gap runs from the top of the valence bands at Γ in the majority spin to the bottom of the conduction bands at a point near k = (0.19, 0, 0.19) in the other. The least direct gap within one spin lies at a point near k = (0.09, 0.03, 0.24). Here k is in the reciprocal axes of the conventional cell."], "on_the_method": {"known_error": "On compounds with a large volume per atom in our tests, it missed measured formation enthalpies by 0.06 eV per atom and volumes by 1.7% on average. Its competing phases and elements may have used any of our builds. Put on one zero, their energies agreed within 0.13 meV per atom in nine of ten, but about one magnetic run in fifty ended in another state."}}, "run_times": {"relaxation_and_ground_state": ["The learned potential PET-MAD, first guess at the structure, which DFT may not use (18 atoms): 10 s on 4 vCPUs (AMD EPYC).", "r²SCAN+rVV10 single point, 12 runs (spin-polarised): from 9 s (18 atoms, 24 k-points, light settings) to 55 s (36 atoms, 40 k-points) on 16 vCPUs (Intel Xeon), summing to 4.0 min.", "r²SCAN+rVV10 single point (18 atoms, 24 k-points, light settings): 8 s on 4 vCPUs (AMD EPYC).", "r²SCAN+rVV10 relaxation (18 atoms, 54 k-points, spin-polarised, 5 steps): 32 s on 16 vCPUs (Intel Xeon).", "r²SCAN+rVV10 single point with band energies, 3 runs (18 atoms, 80 k-points, spin-polarised): from 35 s (bands at 50 k-points) to 46 s (bands at 101 k-points) on 16 vCPUs (Intel Xeon), summing to 1.9 min.", "Together these used 1.7 vCPU-hours."]}}